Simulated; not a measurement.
{"formula": "Ga4SbAs3", "space_group": "P-43m", "property": "self-trapping of a carrier as a small polaron", "of": {"carrier": "electron"}, "method": {"name": "r²SCAN+rVV10 supercell at one k-point, searched from several distortions in PBEsol, with the carrier's self-interaction avoided by taking its energy from an orbital of the distorted, neutral cell and its forces from a run with a twentieth of it", "program": "VASP 6.6.1, with our DFT code for the permittivities", "known_error": "In 34 cases in oxides and halides, of which only three were free holes, it agreed with measurement on whether a carrier traps itself."}, "notes": ["A starting distortion around a single atom was calculated for Ga, and for no other element.", "The values leave out spin–orbit coupling.", "The remaining notes are on the crystal's structure and ground state.", "With spin–orbit coupling a gap in r²SCAN+rVV10 is usually too narrow, so it needn't be nearer the real one than the gap without."], "caution": "The crystal's structure or ground state is in some doubt; see the notes after the results.", "values": {"trapping_energy_eV": 0.0}, "structure": {"cell": {"a": 5.764}, "sites": [["Ga", "4e", 0.2584, 0.2584, 0.2584], ["Sb", "1a", 0, 0, 0], ["As", "3c", 0, 0.5, 0.5]], "relaxed_in": "r²SCAN+rVV10", "starting_structure": "an ordered model of a disordered alloy, made by putting other elements into a structure from the Materials Project or the Crystallography Open Database and relaxing it with the learned potential PET-OMat"}, "ground_state": {"method": "r²SCAN+rVV10", "program": "our DFT code", "energy_above_hull_meV_per_atom": 29, "magnetic_order": "none"}, "notes_on_the_results": {"notes": ["The supercell has 48 atoms, and its images lie 10.0 Å apart. In that cell, at one mean-value k-point, away from Γ, VASP relaxed two starting distortions with PBEsol, in which none bound the electron, and then the likeliest of them with r²SCAN+rVV10. In r²SCAN+rVV10, at that k-point, the undistorted cell's lowest empty orbital is 65% on Ga and 31% on As, counting only what lies within spheres about the atoms, which would miss much of it if it is s-like.", "No self-trapped electron was found. From the likeliest starting structure it spread too far to count as localised in both functionals, even when the forces that it exerts on the atoms were artificially increased. So the trapping energy is given as 0. A large polaron, wider than the cell, isn't ruled out.", "The remaining notes are on the crystal's structure and ground state.", "In r²SCAN+rVV10, a gap as narrow as this crystal's is often half the real one, or less."]}, "run_times": {"this_property": ["Our DFT code, r²SCAN single point, 2 runs (8 atoms): 6 s (54 k-points) and 8 s (256 k-points) on 4 vCPUs (AMD EPYC).", "Our DFT code, r²SCAN single point with band energies, 2 runs (8 atoms, 128 k-points): 7 s (bands at 2 k-points) and 14 s (bands at 48 k-points) on 4 vCPUs (AMD EPYC).", "Our DFT code, r²SCAN DFPT permittivity and Born charges with their ground state (8 atoms, 54 k-points): 3.7 min on 4 vCPUs (Intel Xeon Platinum 8259CL).", "Our DFT code, r²SCAN DFPT Γ-point phonons with their ground state (8 atoms, 54 k-points): 6.3 min on 4 vCPUs (AMD EPYC 9R45)."]}}